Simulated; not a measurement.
{"material": "amorphous Al₅₅Hf₂₄Si₂₁ oxynitride with 28% N", "nominal_atomic_percent": {"Al": 21.88, "Hf": 9.55, "N": 16.86, "O": 43.35, "Si": 8.36}, "how_its_cells_were_made": "The learned potential PET-MAD-S 1.6 cooled 6 melts of about 100 atoms (starting temperature 4000 to 4500 K) at 88 to 99 K/ps, with its pressure corrected to DFT's, to 45% of their starting temperature, and then to 300 K in a few ps. VASP, in r²SCAN+rVV10 without spin, then relaxed each glass's atoms and volume at 0 K. Springs kept the hot anions from pairing. So fast a quench leaves more disorder than a real glass has, and the composition may really crystallise or unmix.", "cell": "Number 5 of 6. One cell's values scatter about the glass's.", "atoms_in_the_cell": {"Al": 22, "Hf": 9, "N": 16, "O": 43, "Si": 8}, "structure": {"method": "A learned potential's quench, last relaxed in r²SCAN+rVV10 by our DFT code.", "cubic_cell_side_angstrom": 10.553, "positions_angstrom": {"Al": [[4.23, 4.52, 6.76], [8.05, 10.42, 8.15], [0.9, 1.8, 4.06], [4.82, 2.89, 0.31], [9.51, 8.22, 6.61], [8.45, 6.52, 3.86], [9.27, 0.18, 1.79], [4.11, 10.14, 5.97], [7.98, 2.95, 7.08], [5.63, 8.56, 8.15], [0.67, 7.87, 3.62], [7.97, 7.58, 9.87], [2.09, 5.1, 4.46], [1.05, 9.65, 5.97], [2.84, 0.83, 8.88], [10.0, 1.88, 10.12], [9.53, 10.49, 4.63], [3.39, 6.85, 2.71], [7.22, 6.19, 7.07], [6.62, 1.34, 5.53], [4.48, 4.08, 3.45], [7.63, 4.24, 9.65]], "Hf": [[2.52, 5.54, 9.72], [0.18, 9.0, 9.52], [5.46, 10.22, 0.13], [2.23, 3.32, 1.71], [4.46, 0.86, 2.89], [1.7, 0.04, 1.48], [10.4, 4.95, 7.19], [6.67, 9.1, 5.09], [10.03, 5.36, 0.13]], "N": [[9.71, 0.82, 8.55], [4.37, 2.79, 2.17], [4.54, 1.44, 9.67], [7.28, 7.0, 5.17], [0.32, 0.84, 5.71], [6.9, 1.42, 7.43], [9.79, 3.06, 6.9], [10.24, 8.75, 4.92], [0.92, 3.73, 3.61], [2.2, 9.96, 9.96], [2.33, 1.37, 2.97], [6.59, 3.26, 0.16], [6.1, 4.79, 3.8], [5.14, 0.62, 4.82], [5.27, 8.81, 6.43], [6.21, 0.83, 1.52]], "O": [[10.18, 6.36, 3.37], [3.59, 4.25, 5.08], [6.11, 8.97, 3.11], [3.38, 5.34, 8.02], [2.05, 6.85, 3.89], [3.34, 7.4, 1.0], [0.71, 5.16, 8.95], [8.75, 8.96, 9.05], [7.51, 4.5, 7.84], [1.23, 8.95, 2.39], [6.43, 9.98, 8.91], [9.88, 7.39, 10.49], [4.86, 3.06, 7.41], [7.57, 2.7, 2.81], [4.44, 8.52, 9.49], [1.15, 5.34, 5.92], [1.31, 5.07, 0.91], [8.67, 1.53, 0.81], [4.66, 6.96, 3.93], [3.43, 3.93, 0.02], [5.56, 5.66, 6.32], [9.31, 3.56, 9.78], [0.42, 8.85, 7.45], [6.9, 8.52, 0.53], [1.87, 7.51, 9.54], [10.39, 10.3, 0.54], [2.62, 9.58, 5.42], [8.15, 9.34, 6.65], [3.2, 5.05, 2.73], [1.58, 1.73, 8.03], [10.14, 0.84, 3.18], [1.03, 2.07, 0.53], [3.81, 10.11, 1.43], [4.03, 0.55, 7.48], [8.57, 9.35, 2.48], [8.02, 5.83, 10.18], [7.69, 6.91, 2.39], [6.78, 7.25, 8.42], [9.45, 4.4, 1.78], [9.11, 6.53, 7.03], [7.29, 2.98, 5.38], [8.76, 4.68, 4.21], [7.84, 0.34, 4.75]], "Si": [[10.14, 4.67, 3.17], [5.23, 1.63, 8.05], [3.01, 8.44, 10.26], [7.21, 2.18, 1.29], [5.8, 6.19, 4.74], [0.09, 1.61, 7.31], [7.27, 8.44, 2.12], [7.39, 3.77, 3.96]]}}, "density": {"method": "The volume that VASP's r²SCAN+rVV10 gave after the learned potential's quench.", "known_error": "It was 4% from the measured density (root mean square) in 45 oxide glasses and dense films.", "g_per_cm3": 4.71}, "thermal_conductivity": {"method": "Calculated by the harmonic theory of Allen and Feldman, in r²SCAN+rVV10 without spin, by our plane-wave PAW DFT code. That relaxed the cell's atoms again at its volume, to 0.003 eV/Å, and found its force constants by perturbation theory, at 500 eV and Γ. They were interpolated to 4×4×4 wavevectors, with the long-ranged forces of the Born charges. A mode's diffusivity sums its couplings to the others by the heat flux, and we gave that sum's delta function a Gaussian's standard deviation of 1.5 meV, which is four spacings of the lower half of the modes. The modes have Bose–Einstein statistics, and the structure is frozen at every temperature. Anharmonicity, the long free paths of sound waves, any electrons' heat and a film's interfaces are left out.", "known_error": "It usually reads low, and it failed its check on films. For about 55 bulk oxide glasses at room temperature, it gave a median 0.8 of the measured value, and 0.65 to 1.1 for eight in ten. About a quarter of those were measured as diffusivities, which we multiplied by our own heat capacities. For 19 oxide and nitride films the median was 0.8 too, but that range was 0.5 to 1.6, and it predicted the changes between one laboratory's films no better than assuming none. In–Zn and In–Ga–Zn oxides read 0.45 to 0.75, and no oxide of Hf or Zr could be checked. Other temperatures are nearly unchecked, and the cold values can be much lower still, as Si₃N₄'s was at 100 K.", "at_300_k_w_per_m_k": 0.918, "along_x_y_and_z_at_300_k_w_per_m_k": [0.982, 0.88, 0.892], "by_temperature_w_per_m_k": {"100 K": 0.372, "150 K": 0.569, "200 K": 0.72, "250 K": 0.834, "300 K": 0.918, "400 K": 1.03, "500 K": 1.1, "600 K": 1.14}}, "dielectric_response": {"method": "Perturbation theory in r²SCAN+rVV10 by our DFT code, on a shifted 2×2×2 mesh, with the ions' part from the harmonic modes at Γ. One soft mode can dominate that part in a cell.", "known_error": "These weren't themselves checked against measurements. In 356 oxide cells both constants were a median 2% above those of a method in VASP, whose static constant erred by about 25% against measured oxides. That one was 1.6 to 1.8 times too high for five of nine films with much La or Zr, and only 0.4 to 0.6 of the four highest measured constants, those of Nb₂O₅, SrTa₂O₆, LaLuO₃ and a bismuth borate.", "electronic_dielectric_constant": 3.49, "static_dielectric_constant": 9.84, "mean_born_charges_e": {"Al": 2.8, "Hf": 4.3, "N": -2.37, "O": -2.06, "Si": 3.23}}, "run_times": ["r²SCAN+rVV10 relaxation, perturbation theory with a field and Allen–Feldman sums in our DFT code (98 atoms): 504 s on 16 vCPUs (AMD EPYC)."]}